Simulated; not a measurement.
{"formula": "Sc2Zr3Ni2", "space_group": "C2/m", "property": "orbital make-up of the electronic states", "method": {"name": "r²SCAN, with Löwdin's projections of the states", "program": "our DFT code", "known_error": "In our tests on 61 crystals, our DFT code and VASP agreed within 0.05 eV on a centre and 1 point on a share nine times in ten, but another choice of orbitals often changes a share by 10 to 60% of itself, and typically moves a centre by 0.1 eV, or by 0.3 for an early metal's d and 0.7 for a metal's p."}, "notes": ["Our DFT code projects the states on free atoms' orbitals, made orthogonal by Löwdin's method, and our own script averages over energy, so counts and shares are approximate.", "A shell's centre is the mean energy of the middle 80% of its filled states, over all its element's atoms, and its marks are the means around their 10% and 90% points. Its count includes its share of the bonds, so a formally empty shell has one too.", "Energies are from the Fermi level, and states are counted down to −12 eV, or −17 for Sc 3d and Zr 4d. A shell may have gaps between its marks, so its centre is a mean and needn't be a level. Weight in a distant band can pull a mark far out, and the centre too.", "Densities of states are of both spins, and are converged to about 5%, except beside narrow peaks and in dips. Those at the Fermi level are averaged over about 0.1 eV, so beside a steep edge they take in its tail.", "The rest of the states lies in shells that aren't named, such as most elements' outer s, or in no orbital, as between the atoms. Most metals' empty p shells aren't projected on, so their neighbours' counts and shares take in part of that weight.", "The d shell of Sc is wide enough to take in part of the neighbours' states, so its weight in the filled states and at the Fermi level can be too high."], "structure": {"cell": {"a": 11.09, "b": 3.299, "c": 8.179, "beta": 112.37}, "sites": [["Sc", "4i", 0.3433, 0, 0.1939], ["Zr", "2a", 0, 0, 0], ["Zr", "4i", 0.115, 0, 0.4383], ["Ni", "4i", 0.3408, 0, 0.7812]], "relaxed_in": "r²SCAN", "starting_structure": "a calculated one from the Alexandria database"}, "values": {"filled_shells": {"Sc 3d": {"electrons_per_atom": 1.8, "centre_eV": -1.34, "lower_mark_eV": -3.2, "upper_mark_eV": -0.2}, "Zr 4d": {"electrons_per_atom": 3.2, "centre_eV": -1.72, "lower_mark_eV": -3.4, "upper_mark_eV": -0.3}, "Ni 3d": {"electrons_per_atom": 8.8, "centre_eV": -2.5, "lower_mark_eV": -3.1, "upper_mark_eV": -1.5}}, "states_at_the_fermi_level_per_eV_per_atom": 1.01, "mean_states_per_eV_per_atom_in_ranges_from_the_fermi_level": {"−1.5 to 0 eV": 0.94, "−0.3 to 0 eV": 0.92, "0 to 0.3 eV": 1.1, "0 to 1.5 eV": 1.15}, "shares_at_the_fermi_level_percent": {"Zr 4d": 42, "Sc 3d": 29, "Ni 3d": 11, "the rest": 19}, "states_at_the_fermi_level_per_eV_per_atom_of_its_element": {"Sc 3d": 1.02, "Zr 4d": 0.99, "Ni 3d": 0.38}}, "ground_state": {"method": "r²SCAN", "program": "our DFT code", "energy_above_hull_meV_per_atom": 66, "magnetic_order": "none"}, "notes_on_the_results": {"notes": ["Within 1.5 eV of the Fermi level the density of states, per eV and atom and averaged over about 0.1 eV, is highest (1.50) at +1.20 eV. Within 1.5 eV of the Fermi level it is lowest (0.64) at −1.45 eV."]}, "run_times": {"this_property": ["Our DFT code, r²SCAN single point with density of states (7 atoms, 12×12×12 k-mesh, 22×22×22 k-mesh for the density of states): 1.9 min on 16 vCPUs (AMD EPYC)."]}}